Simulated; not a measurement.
{"formula": "GaMoO4F", "space_group": "P4/nmm", "property": "refractive index and optical absorption", "method": {"name": "r²SCAN by independent particles, moved to HSE06's gap, without excitons, local fields, phonons or spin–orbit coupling", "program": "dft", "known_error": "In our tests on 54 crystals with direct gaps over 1.2 eV, it missed the refractive index measured below the gap by 3% on average, while Abbe numbers were about a quarter too high, and absorption near the edge was often only half the measured."}, "notes": ["The onsets share the error of HSE06's gap. In our tests on 35 oxides of early transition metals to which it gave over 4 eV, HSE06's gap was always wider than the measured one, mostly an edge of absorption, by 1.0 eV on average.", "The remaining notes are on the crystal's structure and ground state.", "In a wide-gap oxide of Ti, V, Nb, Ta, Mo or W, the gap in r²SCAN is typically 0 to 15% below the measured edge of absorption, by our tests."], "values": {"refractive_index_at_long_wavelengths": 1.94, "electronic_permittivity": 3.75, "refractive_index_at_589_nm": 1.98, "refractive_index_at_589_nm_by_polarisation": {"across c": 2.02, "along c": 1.91}, "birefringence_at_long_wavelengths": 0.099, "birefringence_at_589_nm": 0.11, "abbe_number": 30, "onset_of_direct_absorption_at_1_per_μm_eV": 4.98, "onset_above_band_gap_eV": 0.51, "onset_of_direct_absorption_at_10_per_μm_eV": 5.25, "direct_absorption_at_589_nm_per_μm": 0, "efficiency_of_an_ideal_solar_cell_0.5_μm_thick_by_direct_absorption_percent": 0.0}, "structure": {"origin_choice": 2, "cell": {"a": 6.774, "c": 3.977}, "sites": [["Ga", "2c", 0.25, 0.25, 0.2578], ["Mo", "2a", 0.75, 0.25, 0], ["O", "8i", 0.25, 0.5345, 0.2478], ["F", "2c", 0.25, 0.25, 0.7467]], "relaxed_in": "r²SCAN", "starting_structure": "a calculated one from the Open Quantum Materials Database"}, "ground_state": {"method": "r²SCAN", "program": "dft", "energy_above_hull_meV_per_atom": 19, "magnetic_order": "none"}, "notes_on_the_results": {"notes": ["Every transition is moved up by 1.06 eV, which makes the least direct gap 4.59 eV, as in HSE06. The band gap in HSE06 is 4.47 eV, and without phonons nothing is absorbed between the two.", "The transition across r²SCAN's least direct gap, at Γ, is forbidden or nearly so: its Kane energy 2|p|²/m is under 0.01 eV. The first transition at that point whose mean Kane energy is 1 eV or more lies 0.85 eV higher.", "Direct absorption that is under 1 per μm, but can still matter in a thick piece, begins at the least direct gap of 4.59 eV.", "Some polarisation reaches 1 per μm at 4.97 eV, and at 5.43 eV all of them do, a spread of 0.46 eV. By axis, it is first reached at 4.97 eV across c and 5.43 eV along c.", "Up to 12 eV, the mean ε₂, smoothed, has peaks of 5.9 at 5.9 eV, 3.9 at 7.3 eV, 5.5 at 8.8 eV and 4.3 at 10.0 eV."]}, "run_times": {"this_property": ["HSE06 single point with band energies (14 atoms, 45 k-points, bands at 6 k-points): 15 s on 16 vCPUs (AMD EPYC).", "r²SCAN single point with independent-particle optics, 2 runs (14 atoms, 80 k-points): 11 s (1 k-point for the optics, 34 empty bands) and 3.1 min (51 empty bands) on 4 vCPUs (AMD EPYC).", "Together these used 17 vCPU-minutes."]}}